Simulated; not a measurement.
{"formula": "La4IrPtAg2", "space_group": "P2/m", "property": "electric field gradients and quadrupole couplings", "method": {"name": "r²SCAN", "program": "dft", "known_error": "These runs use's own PAW data, which differ from the ground state's."}, "notes": ["The gradients are for atoms at rest. Vzz is the tensor's principal value of largest size. A coupling is the size of eQVzz/h, for the isotope's tabulated quadrupole moment Q (Stone, IAEA, INDC(NDS)-0833, 2021). A site's number counts its element's sites in the structure's order.", "Spin–orbit coupling is left out, which can move the gradients at and beside Ir and Pt. In our tests it moved some heavy elements' by next to nothing, and Bi's in Bi₂Se₃ by over half.", "We haven't compared a gradient at Pt with measurement, so the known error doesn't cover it."], "caution": "Some of these results are doubtful; see the notes after them.", "structure": {"cell": {"a": 7.399, "b": 4.277, "c": 7.771, "beta": 108.49}, "sites": [["La", "2m", 0.2537, 0, 0.7844], ["La", "2n", 0.2312, 0.5, 0.2143], ["Ir", "1a", 0, 0, 0], ["Pt", "1e", 0.5, 0.5, 0], ["Ag", "1f", 0, 0.5, 0.5], ["Ag", "1g", 0.5, 0, 0.5]], "relaxed_in": "r²SCAN", "starting_structure": "a calculated one from the Alexandria database"}, "values": {"sites": {"La1": {"Vzz_1e21_V_per_m2": -0.65, "asymmetry": 0.96, "isotope": "139La", "quadrupole_coupling_size_MHz": 3.23, "highest_NQR_line_MHz": 0.622}, "La2": {"Vzz_1e21_V_per_m2": -0.49, "asymmetry": 0.45, "isotope": "139La", "quadrupole_coupling_size_MHz": 2.42, "highest_NQR_line_MHz": 0.509}, "Ir": {"Vzz_1e21_V_per_m2": -6.01, "asymmetry": 0.49, "Vzz_axis": "at 76° to its shortest bond (to La)", "isotope": "191Ir", "quadrupole_coupling_size_MHz": 118, "highest_NQR_line_MHz": 61.6}, "Pt": {"Vzz_1e21_V_per_m2": -6.51, "asymmetry": 0.08}, "Ag1": {"Vzz_1e21_V_per_m2": 1.14, "asymmetry": 0.16}, "Ag2": {"Vzz_1e21_V_per_m2": 1.3, "asymmetry": 0.18}}}, "ground_state": {"method": "r²SCAN", "program": "dft", "energy_above_hull_meV_per_atom": 63, "magnetic_order": "none"}, "notes_on_the_results": {"notes": ["By Löwdin's projections in the DFT code, Ir's d orbitals hold 8.14 electrons, and dxy + dx²−y² − (dxz + dyz)/2 − dz² is −0.04, with z along the axis of Vzz. These counts move charge from anions to cations, so they compare only between sites with like neighbours, and to about 0.03 electron. A positive imbalance makes Vzz more positive, but uneven p orbitals, which aren't counted, often outweigh it.", "The gradient at Pt is what is left of large parts that cancel.", "The gradient at Ir is less sure than the known error says.", "At La1, La2, Pt, Ag1 and Ag2, a coarser mesh of k-points may change the gradient by up to a quarter, or by 0.04 × 10²¹ V/m² where it is small.", "Where the asymmetry is near 1, Vzz's sign and axis say little."]}, "run_times": {"this_property": ["r²SCAN single point with electric field gradients (8 atoms, 1,760 k-points): 56 s on 16 vCPUs (Intel Xeon).", "r²SCAN single point with electric field gradients on a coarser k-mesh as a check (8 atoms, 784 k-points): 2.4 min on 4 vCPUs (Intel Xeon).", "r²SCAN single point (8 atoms, 384 k-points): 12 s on 16 vCPUs (AMD EPYC).", "Together these used 28 vCPU-minutes."]}}